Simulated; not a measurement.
{"material": "amorphous SiO₂/largely crystalline HfO₂ with an oxide layer of 75% Lu and 25% Sc", "family": "dipole layers between amorphous silica and largely crystalline hafnia", "design": {"dopant": "Sc", "codopant": "Lu", "share": 75}, "added_cations_1e14_per_cm2": {"Lu": 5.44, "Sc": 1.81}, "method": "Learned potentials made this structure. NEP89 quenched the two films, and PET-MAD relaxed them, and then, with every mass set to 25 u, melted the middle of the stack at 5000 K, held it at 3200 K for 4.5 ps, cooled it to 1400 K in 9 ps and then to 100 K, and relaxed it. r²SCAN at 500 eV (PAW, Γ point, dipole correction) then relaxed it for up to 12 steps, towards 0.12 eV/Å. Atoms tagged 0 stayed where the potentials put them, and those tagged 2 moved as one body. The undoped stacks' and crystalline oxides' values were calculated beforehand in the DFT code, with the same PAW files. A threshold shift is the vacuum step of a blank, which is the same stack with a layer of HfO₂, less this stack's.", "check_against_measurements": "This method missed its check: for six elements, differences between mean shifts were 0.32 V off, where 0.25 was allowed and predicting no change gives 0.44. That supports a large change's direction, and not its size. The other quantities are unchecked. No measured shift was compared for Lu. Measured with Sc alone, in other stacks: −0.05 V for a whole film of its oxide, with fixed charge taken out (Adachi et al., ECS Transactions 11(4), 157, 2007).", "limits": "There is no silicon channel, gate metal or fixed charge, and the layer was put at the interface by hand. The potentials have no explicit long-range electrostatics. PET-MAD's energies favour large dipoles more than r²SCAN's do, so it probably exaggerates differences between layers. The slab's free faces can set its gap. The melt's height is fixed by an assumed volume for each oxide, which the added thickness mostly repeats.", "note": "This is one small glass. Its step scatters from glass to glass by 0.6 to 1.2 V, depending on the layer, so only the mean of many is a prediction. A state's shares are as the DFT code divides it among the atoms, and another division would give other shares.", "zero_of_the_shifts": "The blank only adds HfO₂ to HfO₂, which should shift nothing, yet its vacuum step lies 0.26 ± 0.05 V from that of the stack with no layer, for an unknown cause. So the zero of these shifts is unsure by about that much, and those from the blank were mostly more negative than the measured ones. This layer's mean shift is negative from the blank and positive from the stack with no layer, so the calculation doesn't show which way it moves a threshold.", "threshold_shift_of_all_cells_V": {"mean": -0.256, "standard_error": 0.078, "cells": 124, "mean_from_the_stack_with_no_layer": 0.012}, "r2SCAN": {"vacuum_step_hafnia_less_silica_eV": -1.78, "slab_gap_eV": 4.247, "highest_filled_state_shares": {"O": 0.93, "Si": 0.01, "Hf": 0.02, "Lu": 0.04, "Sc": 0.01}, "lowest_empty_state_shares": {"O": 0.4, "Si": 0.0, "Hf": 0.6, "Lu": 0.0, "Sc": 0.0}, "threshold_shift_V": 0.504, "largest_force_left_eV_per_angstrom": 0.076, "dopants": {"Lu": {"effective_coordination_number": 5.21, "oxygen_bond_angstrom": 2.214, "share_of_its_oxygens_on_Si": 0.46, "share_of_its_oxygens_on_Hf": 0.67}, "Sc": {"effective_coordination_number": 4.9, "oxygen_bond_angstrom": 2.082, "share_of_its_oxygens_on_Si": 0.36, "share_of_its_oxygens_on_Hf": 0.82}}, "Si_O_Si_bridges": 38, "oxygens_on_one_Si": 20, "O_O_bonds": 0}, "structure_from_the_learned_potentials": {"cell_angstrom": [10.5, 10.5, 29.0], "elements": "O O O O O O Si O Si Si Si O O O O O Si Si Si O O O O O O Si Si Si O O O Si O O O O Si O O O O Si O O O O Si Si O O Si Si O O Si O O O O O Si Si Si Si O O O Si O O O Si O O Hf O O Hf Hf Hf O O O Hf O O O O Hf O O O Hf O O Hf O O O O Hf O Hf O O Hf O O O O O O Hf Hf Hf O Hf Hf O O O Hf Hf O Hf O O O Hf O Hf O O O O O O O O Hf Hf O O Hf O Lu O Lu Sc Lu O Sc Lu O O O O Lu O O O O Lu O", "tags": "01000110010010111010110110011101111010000110111101110000110000011010101022221112112112212212212122211122122221112211111112221112121121212122221111111111111111111111", "positions_angstrom": [[2.609, 7.785, 8.239], [6.939, 1.974, 16.428], [5.663, 5.964, 8.456], [4.306, 8.141, 6.291], [8.296, 1.01, 6.128], [1.501, 5.106, 17.919], [5.024, 9.469, 11.633], [8.242, 5.737, 7.451], [5.286, 4.387, 8.39], [7.992, 6.798, 11.342], [10.488, 8.053, 6.405], [6.395, 3.799, 7.381], [4.082, 1.586, 9.152], [2.153, 3.563, 5.671], [1.13, 5.061, 12.343], [0.731, 1.865, 9.805], [0.42, 5.75, 11.083], [8.825, 5.439, 5.965], [1.257, 8.077, 9.114], [3.838, 4.085, 7.728], [5.1, 3.88, 9.926], [1.075, 9.681, 13.354], [0.274, 1.742, 5.961], [2.492, 3.606, 9.901], [6.944, 5.618, 11.701], [6.728, 1.001, 6.458], [0.624, 3.317, 6.205], [4.103, 2.852, 13.206], [7.775, 7.051, 9.72], [1.114, 9.641, 9.571], [6.477, 1.127, 8.086], [5.302, 0.516, 9.054], [9.515, 6.341, 11.563], [5.599, 0.077, 10.575], [2.081, 4.961, 15.326], [6.797, 8.0, 7.475], [0.966, 3.392, 9.33], [1.538, 8.068, 5.887], [9.853, 0.628, 8.156], [2.889, 5.972, 6.216], [6.051, 10.086, 6.034], [2.542, 8.941, 13.3], [9.6, 0.155, 10.938], [4.785, 4.361, 5.311], [5.946, 9.947, 12.928], [2.728, 7.35, 13.459], [3.858, 2.808, 10.184], [0.017, 0.394, 9.644], [9.567, 6.902, 5.667], [1.219, 6.993, 10.335], [1.814, 4.052, 16.659], [6.238, 0.533, 14.141], [9.976, 4.324, 5.635], [4.895, 9.647, 8.356], [7.15, 6.618, 8.268], [6.222, 2.207, 5.474], [5.194, 7.949, 11.175], [8.804, 8.994, 14.956], [7.487, 4.775, 5.202], [0.604, 3.731, 7.76], [3.409, 4.463, 6.194], [5.507, 8.925, 7.037], [6.265, 3.812, 5.76], [9.537, 9.147, 16.414], [4.052, 2.269, 11.696], [0.049, 7.833, 8.057], [7.802, 0.91, 14.077], [2.859, 7.511, 6.656], [8.909, 1.976, 18.191], [9.984, 9.557, 6.056], [7.853, 7.975, 12.501], [9.77, 0.587, 6.549], [8.863, 3.635, 21.784], [1.87, 8.886, 21.791], [7.113, 10.299, 22.269], [3.613, 1.24, 23.798], [4.831, 4.54, 15.56], [5.089, 2.796, 16.455], [8.72, 3.469, 19.575], [5.365, 2.386, 23.372], [5.325, 9.798, 18.019], [3.638, 4.888, 20.059], [3.619, 8.931, 23.749], [3.831, 6.052, 14.707], [1.456, 1.958, 18.827], [1.866, 6.164, 21.981], [7.116, 6.49, 23.793], [0.424, 7.532, 19.655], [7.115, 5.049, 22.268], [1.866, 3.636, 21.787], [5.401, 6.917, 13.765], [5.368, 3.633, 21.785], [3.614, 10.298, 22.273], [7.148, 4.715, 20.092], [8.865, 8.884, 21.787], [5.44, 3.339, 19.747], [0.117, 6.49, 23.796], [5.364, 0.912, 21.984], [7.116, 1.241, 23.794], [5.908, 9.858, 15.314], [6.995, 8.079, 14.387], [0.064, 4.559, 20.069], [8.864, 2.387, 23.369], [3.616, 3.681, 23.743], [3.379, 7.652, 19.5], [1.867, 7.635, 23.373], [1.866, 0.913, 21.983], [0.115, 1.241, 23.796], [3.617, 6.488, 23.794], [2.48, 9.708, 17.818], [8.95, 4.727, 17.916], [7.105, 2.171, 19.932], [0.115, 10.3, 22.272], [3.616, 5.049, 22.267], [10.245, 6.268, 18.3], [3.902, 7.317, 16.354], [3.237, 1.111, 18.535], [1.968, 3.638, 19.698], [7.136, 9.785, 20.035], [3.6, 2.407, 20.101], [8.498, 7.109, 18.971], [5.366, 7.636, 23.369], [1.865, 2.386, 23.371], [0.114, 8.932, 23.747], [5.198, 8.716, 19.673], [3.65, 1.056, 16.42], [3.573, 10.174, 20.132], [8.865, 0.91, 21.981], [1.845, 8.946, 19.643], [5.364, 8.884, 21.784], [4.12, 9.394, 16.447], [3.122, 3.409, 17.399], [5.366, 6.161, 21.979], [0.104, 10.045, 20.122], [7.113, 8.932, 23.744], [5.712, 7.054, 18.783], [7.115, 3.683, 23.745], [0.652, 3.051, 16.106], [0.112, 3.683, 23.742], [0.115, 5.051, 22.269], [8.866, 7.636, 23.372], [8.866, 6.163, 21.982], [10.268, 7.767, 16.915], [8.97, 8.911, 19.634], [10.413, 1.744, 13.966], [1.67, 0.735, 15.021], [0.088, 4.531, 10.048], [0.99, 3.666, 13.824], [5.142, 6.11, 11.893], [9.153, 1.818, 16.026], [7.222, 6.906, 15.881], [7.112, 0.894, 18.33], [3.939, 6.001, 18.244], [8.58, 9.661, 17.697], [3.458, 9.626, 12.115], [2.702, 2.442, 13.941], [5.559, 4.373, 17.973], [9.528, 10.404, 13.006], [3.106, 9.623, 14.712], [5.242, 1.923, 14.105], [10.448, 0.009, 16.151], [5.199, 1.843, 18.324], [7.132, 5.921, 17.725], [4.194, 4.484, 13.04]]}, "structure_after_r2SCAN": {"cell_angstrom": [10.5, 10.5, 29.0], "elements": "O O O O O O Si O Si Si Si O O O O O Si Si Si O O O O O O Si Si Si O O O Si O O O O Si O O O O Si O O O O Si Si O O Si Si O O Si O O O O O Si Si Si Si O O O Si O O O Si O O Hf O O Hf Hf Hf O O O Hf O O O O Hf O O O Hf O O Hf O O O O Hf O Hf O O Hf O O O O O O Hf Hf Hf O Hf Hf O O O Hf Hf O Hf O O O Hf O Hf O O O O O O O O Hf Hf O O Hf O Lu O Lu Sc Lu O Sc Lu O O O O Lu O O O O Lu O", "tags": "01000110010010111010110110011101111010000110111101110000110000011010101022221112112112212212212122211122122221112211111112221112121121212122221111111111111111111111", "positions_angstrom": [[2.609, 7.785, 8.239], [6.876, 2.156, 16.25], [5.663, 5.964, 8.456], [4.306, 8.141, 6.291], [8.296, 1.01, 6.128], [1.447, 5.292, 17.719], [5.003, 9.507, 11.524], [8.242, 5.737, 7.451], [5.286, 4.387, 8.39], [8.016, 6.833, 11.31], [10.488, 8.053, 6.405], [6.395, 3.799, 7.381], [4.041, 1.589, 9.072], [2.153, 3.563, 5.671], [1.22, 5.157, 12.248], [0.672, 1.917, 9.843], [0.437, 5.829, 11.035], [8.825, 5.439, 5.965], [1.261, 8.134, 9.091], [3.838, 4.085, 7.728], [5.097, 3.855, 9.91], [1.048, 9.856, 13.214], [0.274, 1.742, 5.961], [2.472, 3.63, 9.864], [6.983, 5.641, 11.671], [6.728, 1.001, 6.458], [0.624, 3.317, 6.205], [4.044, 2.95, 13.071], [7.802, 7.065, 9.693], [1.137, 9.701, 9.529], [6.477, 1.127, 8.086], [5.282, 0.538, 9.017], [9.539, 6.393, 11.576], [5.618, 0.154, 10.536], [1.984, 5.107, 15.142], [6.797, 8.0, 7.475], [0.936, 3.428, 9.331], [1.538, 8.068, 5.887], [9.853, 0.628, 8.156], [2.889, 5.972, 6.216], [6.051, 10.086, 6.034], [2.494, 9.09, 13.13], [9.554, 0.141, 10.872], [4.785, 4.361, 5.311], [5.866, 9.98, 12.867], [2.605, 7.503, 13.327], [3.824, 2.805, 10.115], [0.015, 0.424, 9.629], [9.567, 6.902, 5.667], [1.218, 7.082, 10.324], [1.738, 4.216, 16.481], [6.172, 0.634, 14.022], [9.976, 4.324, 5.635], [4.895, 9.647, 8.356], [7.15, 6.618, 8.268], [6.222, 2.207, 5.474], [5.211, 7.999, 11.052], [8.737, 9.099, 14.78], [7.487, 4.775, 5.202], [0.604, 3.731, 7.76], [3.409, 4.463, 6.194], [5.507, 8.925, 7.037], [6.265, 3.812, 5.76], [9.46, 9.285, 16.233], [3.984, 2.25, 11.619], [0.049, 7.833, 8.057], [7.725, 1.029, 13.939], [2.859, 7.511, 6.656], [8.844, 2.099, 18.01], [9.984, 9.557, 6.056], [7.825, 8.044, 12.406], [9.77, 0.587, 6.549], [8.8, 3.787, 21.561], [1.807, 9.038, 21.568], [7.051, 10.451, 22.047], [3.551, 1.392, 23.575], [4.688, 4.674, 15.377], [5.016, 2.942, 16.257], [8.661, 3.612, 19.361], [5.302, 2.539, 23.149], [5.228, 9.968, 17.843], [3.583, 5.045, 19.841], [3.556, 9.083, 23.526], [3.726, 6.201, 14.499], [1.379, 2.112, 18.646], [1.804, 6.316, 21.759], [7.053, 6.642, 23.571], [0.356, 7.683, 19.466], [7.052, 5.201, 22.045], [1.803, 3.788, 21.564], [5.328, 7.018, 13.597], [5.305, 3.785, 21.562], [3.552, 10.451, 22.05], [7.087, 4.874, 19.869], [8.802, 9.036, 21.565], [5.365, 3.497, 19.531], [0.054, 6.642, 23.573], [5.301, 1.064, 21.761], [7.053, 1.393, 23.571], [5.868, 10.003, 15.228], [6.91, 8.189, 14.234], [-0.002, 4.725, 19.854], [8.801, 2.539, 23.146], [3.554, 3.834, 23.52], [3.304, 7.808, 19.25], [1.805, 7.787, 23.151], [1.803, 1.066, 21.76], [0.052, 1.394, 23.573], [3.554, 6.64, 23.571], [2.392, 9.873, 17.594], [8.896, 4.864, 17.702], [7.031, 2.332, 19.726], [0.052, 10.452, 22.049], [3.553, 5.201, 22.045], [10.18, 6.414, 18.121], [3.819, 7.464, 16.139], [3.163, 1.263, 18.336], [1.913, 3.793, 19.483], [7.071, 9.945, 19.828], [3.534, 2.56, 19.898], [8.44, 7.254, 18.788], [5.303, 7.788, 23.147], [1.803, 2.538, 23.149], [0.052, 9.084, 23.524], [5.123, 8.862, 19.464], [3.577, 1.205, 16.234], [3.492, 10.322, 19.922], [8.802, 1.063, 21.758], [1.774, 9.092, 19.42], [5.301, 9.036, 21.562], [4.047, 9.525, 16.265], [3.038, 3.561, 17.225], [5.303, 6.313, 21.756], [0.04, 10.203, 19.898], [7.05, 9.084, 23.521], [5.639, 7.216, 18.57], [7.053, 3.835, 23.523], [0.57, 3.206, 15.966], [0.05, 3.835, 23.52], [0.052, 5.203, 22.046], [8.803, 7.788, 23.15], [8.803, 6.315, 21.759], [10.215, 7.921, 16.738], [8.906, 9.064, 19.422], [10.35, 1.864, 13.835], [1.628, 0.868, 14.89], [0.077, 4.609, 10.011], [0.89, 3.776, 13.692], [5.169, 6.136, 11.73], [9.079, 1.974, 15.854], [7.152, 7.012, 15.718], [7.017, 1.045, 18.141], [3.873, 6.148, 17.997], [8.482, 9.795, 17.49], [3.418, 9.685, 11.915], [2.643, 2.595, 13.832], [5.495, 4.525, 17.756], [9.473, 10.499, 12.937], [3.107, 9.801, 14.506], [5.184, 2.032, 13.976], [10.362, 0.145, 15.97], [5.122, 1.999, 18.122], [7.074, 6.051, 17.569], [4.179, 4.561, 12.84]]}, "run_times": ["melt and quench of 2 cells with the learned potential PET-MAD, 64 runs (164 atoms): 2,024 to 5,140 s each on 4 vCPUs (AMD EPYC, Intel Xeon).", "r²SCAN relaxation, 128 runs (164 atoms): 130 to 1,020 s each on 16 vCPUs (AMD EPYC, Intel Xeon).", "HSE06 single point, 4 runs (164 atoms): 425 to 596 s each on 16 vCPUs (AMD EPYC)."]}